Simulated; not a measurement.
{"material": "amorphous Hf₆₈Ta₃₂ oxide", "family": "amorphous high-κ oxides", "design": {"base": "Hf", "second": "Ta", "second_percent": 32, "third": null, "third_percent": 0, "fourth": null, "fourth_percent": 0, "nitrogen": 0}, "nominal_atomic_percent": {"Hf": 21.52, "O": 68.35, "Ta": 10.13}, "method": "One cell of this glass, which learned potentials quenched from the melt and DFT then relaxed. One cell's values scatter about the glass's. Springs kept the hot anions from pairing. So fast a quench leaves more disorder than a real glass has, and the composition may really crystallise or unmix. VASP then calculated the cells in r²SCAN+rVV10 at one k-point, without spin. A cell counts as relaxed if no force is over 0.15 eV/Å. A learned potential proposes how the ions follow a strain or a field, and directions in which it slides are pinned. That can leave one cell's modulus a fifth too high. The moduli are Voigt's averages, an upper bound. Neighbours are counted within 1.32 times the cation's usual distance to its three nearest anions, and their means are over the cations. The mean bond length averages each kind of bond's median. The formation energy is from the elements' crystals and molecules, whose runs had their own cutoff and k-meshes, with no correction. The electrons' responses are plain r²SCAN's. The spectrum is of independent electrons on a finer mesh, with the empty bands raised by HSE06's shift. Tauc's line is fitted where α is 30,000 to 200,000 per cm, and no gap is given where it ends well below the cells' lowest transitions. The index is at 633 nm, from ε∞ in a finite field, with that spectrum's dispersion.", "check_against_measurements": {"summary": "Against measurements on dense films and bulk glasses of oxides and oxynitrides, this method's mean error, and its root-mean-square error in a change, were: density 1% low and 5% (45 cases); Young's modulus 18% low and 21% (29 cases); index 1% high and 3% (34 cases); dielectric constant κ 3% low and 37% (76 cases); Tauc gap 13% low and 23% (31 cases, and 1 with no value). Over amorphous materials of all sorts, they were 1% high and 2% for 50 bond lengths, and 1% high and 13% for 53 coordination numbers. No formation energy or thermal conductivity was compared.", "properties": {"density": {"bar": "met", "least_change_taken_as_resolved": "12%"}, "Young's modulus": {"bar": "missed, with an error in a change of 21% (23% among films), against a bar of 11% and 64% for predicting no change", "least_change_taken_as_resolved": "26%"}, "refractive index": {"bar": "missed, with an error in a change of 4.1% among films, against a bar of 3.5% and 19% for predicting no change", "least_change_taken_as_resolved": "7%"}, "dielectric constant κ": {"bar": "missed, with an error in a change of 37% (45% among films), against a bar of 15% and 90% for predicting no change", "least_change_taken_as_resolved": "57%"}, "Tauc gap": {"bar": "missed, with an error in a change of 23%, against a bar of 9% and 39% for predicting no change", "least_change_taken_as_resolved": "26%"}, "mean bond length": {"bar": "missed, with an error in a change of 2.7% among films, against a bar of 2% and 22% for predicting no change", "least_change_taken_as_resolved": "4%"}, "mean coordination number": {"bar": "missed, with an error in a change of 13% (15% among films), against a bar of 10% and 69% for predicting no change", "least_change_taken_as_resolved": "17%"}}}, "atoms_in_the_cell": {"Hf": 21, "O": 67, "Ta": 10}, "density_g_per_cm3": 9.111, "youngs_modulus_gpa": 125.119, "mean_coordination": 6.258, "mean_bond_length_angstrom": 2.065, "formation_energy_ev_per_atom": -3.481, "static_dielectric_constant": 18.791, "refractive_index": 2.127, "tauc_gap_ev": 4.809, "bulk_modulus_gpa": 124.929, "shear_modulus_gpa": 46.929, "electronic_dielectric_constant": 4.374, "hse06_gap_between_levels_at_gamma_ev": 4.868, "failures": [], "structure_from_the_learned_potential": {"cubic_cell_side_angstrom": 10.705, "positions_angstrom": {"Hf": [[9.485, 8.319, 8.544], [1.882, 3.304, 0.901], [8.051, 1.039, 9.941], [3.642, 1.446, 5.456], [10.074, 3.242, 3.391], [2.595, 9.501, 7.689], [8.133, 6.676, 0.507], [1.804, 9.676, 3.266], [3.969, 7.664, 4.901], [5.049, 3.467, 8.677], [3.128, 0.417, 10.574], [8.594, 9.569, 2.08], [7.08, 0.499, 4.797], [5.258, 1.225, 2.085], [5.56, 8.557, 2.417], [7.928, 7.851, 4.788], [0.316, 0.912, 8.696], [9.738, 4.363, 9.415], [5.616, 8.706, 9.976], [7.495, 4.15, 5.943], [0.008, 4.588, 6.248]], "O": [[6.44, 5.715, 1.343], [10.617, 9.047, 2.302], [4.16, 9.855, 9.06], [0.959, 6.366, 6.42], [9.628, 2.275, 9.419], [6.987, 8.54, 0.7], [2.097, 0.699, 4.334], [4.657, 6.579, 2.888], [3.763, 9.136, 3.35], [0.307, 9.83, 4.837], [8.368, 3.441, 2.376], [4.255, 1.641, 9.31], [1.638, 1.873, 10.104], [4.823, 10.269, 0.908], [5.132, 4.176, 10.593], [9.109, 4.207, 7.383], [5.116, 0.989, 4.18], [5.537, 3.285, 2.56], [3.448, 1.77, 1.364], [6.592, 10.446, 9.373], [0.421, 4.374, 0.114], [5.557, 6.662, 9.544], [5.959, 4.689, 4.734], [1.979, 9.967, 1.258], [8.066, 4.455, 10.588], [0.699, 4.939, 3.431], [1.741, 0.802, 7.102], [2.473, 8.666, 5.864], [7.25, 8.176, 8.428], [9.456, 10.326, 9.104], [6.362, 4.698, 7.687], [6.644, 1.935, 0.662], [6.698, 10.673, 6.632], [5.915, 8.338, 4.514], [6.669, 10.445, 2.702], [4.13, 10.523, 6.686], [2.882, 5.649, 10.384], [3.549, 4.729, 8.008], [4.426, 7.78, 0.746], [8.956, 6.405, 9.337], [7.668, 7.736, 2.768], [9.205, 4.525, 4.863], [1.411, 7.204, 1.295], [1.586, 7.692, 3.922], [0.546, 9.028, 7.445], [9.748, 1.383, 4.081], [4.819, 2.268, 6.916], [1.534, 10.048, 9.558], [3.338, 4.64, 1.954], [0.692, 2.944, 5.358], [3.404, 5.784, 5.008], [0.562, 7.538, 9.508], [4.94, 7.408, 6.745], [9.276, 8.116, 6.514], [0.762, 4.641, 8.218], [0.762, 2.524, 2.207], [9.89, 7.2, 4.324], [9.42, 8.458, 0.269], [7.451, 6.374, 6.15], [6.718, 2.112, 8.603], [2.877, 7.572, 8.289], [8.787, 0.434, 0.969], [8.437, 9.747, 4.3], [9.534, 6.132, 1.739], [7.491, 2.327, 5.244], [9.927, 1.08, 6.932], [3.435, 3.18, 4.512]], "Ta": [[4.451, 5.834, 0.85], [5.475, 0.595, 7.975], [0.439, 8.077, 5.734], [2.252, 5.883, 8.643], [0.29, 1.005, 5.45], [0.694, 8.648, 0.353], [6.3, 6.669, 7.685], [6.913, 3.744, 1.276], [0.302, 6.605, 2.818], [4.331, 4.648, 3.845]]}}, "structure_relaxed_by_dft": {"cubic_cell_side_angstrom": 10.651, "positions_angstrom": {"Hf": [[9.423, 8.3, 8.498], [1.871, 3.281, 0.895], [8.012, 1.067, 9.9], [3.581, 1.437, 5.449], [9.986, 3.201, 3.368], [2.591, 9.447, 7.648], [8.073, 6.64, 0.504], [1.809, 9.615, 3.248], [3.968, 7.622, 4.886], [4.999, 3.456, 8.632], [3.117, 0.421, 10.519], [8.56, 9.518, 2.06], [7.054, 0.472, 4.758], [5.217, 1.225, 2.097], [5.539, 8.519, 2.405], [7.909, 7.77, 4.747], [0.314, 0.916, 8.641], [9.688, 4.355, 9.346], [5.592, 8.69, 9.932], [7.448, 4.116, 5.935], [0.013, 4.57, 6.183]], "O": [[6.381, 5.71, 1.357], [10.581, 8.936, 2.283], [4.148, 9.819, 9.006], [0.982, 6.344, 6.498], [9.589, 2.283, 9.377], [6.97, 8.536, 0.702], [2.065, 0.694, 4.285], [4.604, 6.557, 2.894], [3.763, 9.112, 3.342], [0.294, 9.753, 4.789], [8.299, 3.44, 2.356], [4.249, 1.64, 9.285], [1.634, 1.866, 10.034], [4.81, 10.225, 0.891], [5.088, 4.155, 10.554], [9.063, 4.198, 7.33], [5.08, 0.975, 4.184], [5.478, 3.271, 2.567], [3.411, 1.768, 1.376], [6.566, 10.418, 9.343], [0.457, 4.406, 0.082], [5.56, 6.628, 9.539], [5.928, 4.694, 4.718], [1.977, 9.908, 1.248], [8.022, 4.465, 10.542], [0.708, 4.876, 3.441], [1.741, 0.812, 7.035], [2.461, 8.63, 5.825], [7.229, 8.172, 8.418], [9.403, 10.292, 9.075], [6.33, 4.676, 7.678], [6.595, 1.923, 0.656], [6.694, 10.595, 6.603], [5.913, 8.299, 4.488], [6.643, 10.392, 2.688], [4.12, 10.46, 6.641], [2.864, 5.653, 10.305], [3.502, 4.701, 7.968], [4.397, 7.77, 0.748], [8.89, 6.381, 9.257], [7.656, 7.66, 2.722], [9.134, 4.495, 4.824], [1.474, 7.157, 1.297], [1.605, 7.63, 3.911], [0.537, 9.012, 7.412], [9.635, 1.339, 4.049], [4.784, 2.263, 6.887], [1.532, 9.983, 9.506], [3.286, 4.627, 1.957], [0.66, 2.906, 5.301], [3.37, 5.757, 5.031], [0.584, 7.44, 9.446], [4.94, 7.394, 6.726], [9.224, 8.094, 6.465], [0.765, 4.51, 8.133], [0.703, 2.487, 2.152], [9.874, 7.108, 4.322], [9.391, 8.41, 0.232], [7.442, 6.337, 6.149], [6.7, 2.125, 8.541], [2.893, 7.536, 8.243], [8.768, 0.452, 0.98], [8.408, 9.656, 4.262], [9.513, 6.096, 1.706], [7.424, 2.307, 5.219], [9.849, 1.068, 6.901], [3.382, 3.165, 4.507]], "Ta": [[4.391, 5.827, 0.836], [5.463, 0.592, 7.923], [0.449, 8.028, 5.708], [2.179, 5.866, 8.56], [0.261, 0.974, 5.407], [0.715, 8.578, 0.345], [6.295, 6.639, 7.676], [6.837, 3.745, 1.26], [0.331, 6.542, 2.791], [4.288, 4.627, 3.839]]}}, "run_times": ["melt and quench on the learned potential PET-MAD-S 1.6 (with VASP's single points, to correct its pressure), 6 runs (98 to 101 atoms): 4,919 to 7,669 s each on 4 vCPUs (AMD EPYC).", "r²SCAN+rVV10 relaxation in VASP, 6 runs (98 to 101 atoms): 332 to 3,121 s each on 16 vCPUs (AMD EPYC).", "r²SCAN response to a field in VASP, 4 runs (98 to 101 atoms): 885 to 1,856 s each on 16 vCPUs (AMD EPYC, Intel Xeon).", "r²SCAN+rVV10 force constants in VASP, 4 runs (98 to 101 atoms): 463 to 893 s each on 16 vCPUs (AMD EPYC, Intel Xeon).", "r²SCAN+rVV10 elastic constants in VASP, 6 runs (98 to 101 atoms): 761 to 1,374 s each on 16 vCPUs (AMD EPYC, Intel Xeon).", "HSE06 levels in VASP, 4 runs (98 to 101 atoms): 198 to 486 s each on 16 vCPUs (AMD EPYC).", "r²SCAN optical spectrum in VASP, 4 runs (98 to 101 atoms): 645 to 1,110 s each on 16 vCPUs (AMD EPYC, Intel Xeon)."]}